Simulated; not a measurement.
{"formula": "KClO2", "space_group": "Cmcm", "property": "effective masses", "method": {"name": "r²SCAN without spin–orbit coupling or phonons, as the bare bands' conductivity masses, averaged over each edge's carriers at 300 K", "program": "The DFT code and BoltzTraP2 26.3.1", "known_error": "In our tests against HSE06 with spin–orbit coupling, r²SCAN's mean masses were 8% off for the electrons of 12 semiconductors and 13% off for the holes of nine, which were mostly too light."}, "notes": ["A carrier's mass is the harmonic mean over directions.", "The distance to the next band is the least at one k-point, among the states within 0.1 eV of the edge.", "Coordinates of k are in the reciprocal axes of the conventional cell.", "The remaining notes are on the crystal's structure and ground state.", "The gap in r²SCAN is typically 20 to 30% too narrow, by our tests."], "structure": {"cell": {"a": 6.148, "b": 6.329, "c": 7.337}, "sites": [["K", "4a", 0, 0, 0], ["Cl", "4c", 0, 0.4693, 0.25], ["O", "8g", 0.2071, 0.3231, 0.25]], "relaxed_in": "r²SCAN", "starting_structure": "a measured one from the Crystallography Open Database"}, "values": {"electron_mass_mₑ": 1.2, "electron_masses_by_direction_mₑ": {"along a": 0.84, "along b": 0.86, "along c": 5.5}, "electron_density_of_states_mass_mₑ": 1.5, "effective_density_of_conduction_states_at_300_K_per_cm3": 4.5e+19, "conduction_bottom_at": "zone-boundary point k = (0, 1, 0)", "distance_to_the_next_conduction_band_eV": 0.04, "hole_mass_mₑ": 1.9, "hole_masses_by_direction_mₑ": {"along a": 1.7, "along b": 1.9, "along c": 2.2}, "hole_density_of_states_mass_mₑ": 1.9, "effective_density_of_valence_states_at_300_K_per_cm3": 6.4e+19, "valence_top_at": "Γ", "distance_to_the_next_valence_band_eV": 0.32}, "ground_state": {"method": "r²SCAN", "program": "dft", "energy_above_hull_meV_per_atom": 362, "magnetic_order": "none"}, "run_times": {"this_property": ["r²SCAN single point with band energies (8 atoms, 75 k-points, bands at 80 k-points): 11 s on 4 vCPUs (AMD EPYC).", "r²SCAN single point with band energies, 4 runs (8 atoms, 75 k-points): from 5 s (bands at 263 k-points) to 7 s (bands at 320 k-points) on 16 vCPUs (AMD EPYC), summing to 25 s.", "BoltzTraP2, band interpolation and Boltzmann transport (8 atoms, 6 bands, 590 irreducible k-points): 7 s on 4 vCPUs (AMD EPYC).", "Together these used 7.9 vCPU-minutes."]}}